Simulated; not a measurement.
{"material": "amorphous Ga₂O₃ on GaAs", "family": "amorphous insulators on silicon, germanium and other cubic channels", "design": {"channel": "GaAs", "host": "Ga", "guest": null, "share": 0.5, "nitrogen": 0}, "what": "one periodic stack of amorphous Ga₂O₃ and GaAs(001), with two interfaces", "formula": "Ga110As40O105", "method": "A stack is periodic, with two abrupt interfaces on GaAs(001), and has no native oxide, interlayer, hydrogen or fixed charge. Both of the channel's faces end in Ga. The insulator has just enough extra anions to take the electrons of the faces' cut bonds. The insulator was melted and quenched between the faces by the learned potential PET-MAD, with every mass set to 25 u, under restraints that keep the channel whole, its back bonds free of anions, the anions apart and the film unpolarised. Then r²SCAN relaxed it for up to about eight steps at one k-point, with the channel's inner planes held, and lined up the two sides by the potentials at their atoms. The insulator's edges are medians over 6 cells of the glass alone, which PET-MAD quenched and r²SCAN relaxed. They are from PBE0 with 1/ε∞ of exact exchange, in one snapshot of PET-MAD's zero-point and 300 K vibrations. The channel's edges are HSE06's at r²SCAN's lattice, with the valence edge raised as spin–orbit coupling raises r²SCAN's. The code is our DFT code, but for the channel's lattice and spin–orbit shift and the glass's ε∞, which are VASP's.", "check_against_measurements": {"summary": "This method failed its check, against internal photoemission from one group on 12 channels and photoemission from seven groups on silicon. Between channels, a change in the insulator's conduction edge over the channel's valence edge was 0.68 eV off (root mean square), where 0.5 was allowed and predicting no change gives 0.70. A change of insulator was 0.69 eV off for electrons, against 0.64, and 0.87 for holes, against 0.92. Without silica, both were about twice as far off as predicting no change. Against internal photoemission, the conduction edges of insulators other than silica lay 0.5 eV too low on silicon, on average, and 0.5 eV too high on germanium. Barriers for holes were 0.7 eV too high on average, and Al₂O₃'s and HfO₂'s on silicon 0.9 to 2.3 eV too high. Nine of the alloy channels weren't compared, SiGe among them. The channel's gap, which the barrier for electrons subtracts, is unchecked, as are the density, the permittivity and the bonds.", "properties": {}}, "caveats": ["The potential feels no long-range field, and it sets where the ions near the interface end up, and so the interface's dipole. Melting eight pairs again in r²SCAN moved their mean barriers by up to 0.7 eV, and the standard errors leave that out.", "A stack has a gap if r²SCAN gives it over 0.3 eV at its one k-point. The others are averaged in, and the mean is unsound if they are the majority.", "By our own rule, a cell is partly crystallised if its cations' strongest Bragg peak is over half a perfect crystal's. Glassy ones have 0.15 to 0.4 of it, and some lie between.", "The hybrid's gaps of these glasses can miss those of real films by about 2 eV either way. Silica's is 9.9 eV against a measured 8.9 (Afanas'ev and Stesmans, 2000)."], "this_stack": {"electron_barrier_ev": 0.084, "hole_barrier_ev": 3.37, "r2scan_gap_at_one_k_point_ev": 1.233}, "mean_of_all_stacks": {"electron_barrier_ev": 0.021, "hole_barrier_ev": 3.433, "percent_with_a_gap": 100.0}, "partly_crystallised": false, "strongest_bragg_peak_of_the_cations": 0.168, "mean_atom_of_the_channel_faces": {"bonds_to_insulator_anions": 2.125, "bonds_to_insulator_cations": 0.125, "bonds_along_the_face": 0.0, "share_with_under_four_bonds": 0.0}, "largest_force_left_ev_angstrom": 0.049, "quench_ps": 14.1, "structure_from_learned_potential": {"lattice_angstrom": [[11.336, 0.0, 0.0], [0.0, 11.336, 0.0], [0.0, 0.0, 32.751]], "sites_fractional": [["Ga", 0.9808, 0.0037, 0.4311], ["Ga", 0.1931, 0.2083, 0.4332], ["Ga", 0.9668, 0.4557, 0.4384], ["Ga", 0.2997, 0.7889, 0.4384], ["Ga", 0.5034, 0.0012, 0.4312], ["Ga", 0.7033, 0.2558, 0.4372], ["Ga", 0.4808, 0.5089, 0.4351], ["Ga", 0.7766, 0.7743, 0.4291], ["As", 0.1103, 0.3652, 0.3905], ["As", 0.3637, 0.1246, 0.3927], ["As", 0.128, 0.8763, 0.3955], ["As", 0.371, 0.6363, 0.3898], ["As", 0.6057, 0.3836, 0.3896], ["As", 0.8537, 0.1325, 0.391], ["As", 0.6282, 0.8758, 0.3878], ["As", 0.88, 0.6163, 0.393], ["Ga", 0.9892, 0.2424, 0.3463], ["Ga", 0.2466, 0.9971, 0.3477], ["Ga", 0.0055, 0.7479, 0.3492], ["Ga", 0.2459, 0.499, 0.348], ["Ga", 0.4909, 0.2484, 0.3472], ["Ga", 0.7505, 0.0015, 0.3456], ["Ga", 0.5024, 0.7498, 0.3458], ["Ga", 0.7478, 0.5007, 0.3477], ["As", 0.125, 0.125, 0.3029], ["As", 0.375, 0.375, 0.3029], ["As", 0.125, 0.625, 0.3029], ["As", 0.375, 0.875, 0.3029], ["As", 0.625, 0.125, 0.3029], ["As", 0.875, 0.375, 0.3029], ["As", 0.625, 0.625, 0.3029], ["As", 0.875, 0.875, 0.3029], ["Ga", 0.0, 0.0, 0.2596], ["Ga", 0.25, 0.25, 0.2596], ["Ga", 0.0, 0.5, 0.2596], ["Ga", 0.25, 0.75, 0.2596], ["Ga", 0.5, 0.0, 0.2596], ["Ga", 0.75, 0.25, 0.2596], ["Ga", 0.5, 0.5, 0.2596], ["Ga", 0.75, 0.75, 0.2596], ["As", 0.125, 0.375, 0.2163], ["As", 0.375, 0.125, 0.2163], ["As", 0.125, 0.875, 0.2163], ["As", 0.375, 0.625, 0.2163], ["As", 0.625, 0.375, 0.2163], ["As", 0.875, 0.125, 0.2163], ["As", 0.625, 0.875, 0.2163], ["As", 0.875, 0.625, 0.2163], ["Ga", 0.0, 0.25, 0.1731], ["Ga", 0.25, 0.0, 0.1731], ["Ga", 0.0, 0.75, 0.1731], ["Ga", 0.25, 0.5, 0.1731], ["Ga", 0.5, 0.25, 0.1731], ["Ga", 0.75, 0.0, 0.1731], ["Ga", 0.5, 0.75, 0.1731], ["Ga", 0.75, 0.5, 0.1731], ["As", 0.125, 0.125, 0.1298], ["As", 0.375, 0.375, 0.1298], ["As", 0.125, 0.625, 0.1298], ["As", 0.375, 0.875, 0.1298], ["As", 0.625, 0.125, 0.1298], ["As", 0.875, 0.375, 0.1298], ["As", 0.625, 0.625, 0.1298], ["As", 0.875, 0.875, 0.1298], ["Ga", 0.0152, 0.9869, 0.0871], ["Ga", 0.2437, 0.2539, 0.0873], ["Ga", 0.006, 0.5038, 0.0836], ["Ga", 0.2449, 0.7494, 0.0838], ["Ga", 0.503, 0.0019, 0.0866], ["Ga", 0.7555, 0.241, 0.0876], ["Ga", 0.5027, 0.4979, 0.0863], ["Ga", 0.7575, 0.7433, 0.0848], ["As", 0.1437, 0.3846, 0.0379], ["As", 0.3745, 0.1345, 0.0481], ["As", 0.142, 0.8861, 0.0383], ["As", 0.3756, 0.6175, 0.0413], ["As", 0.6282, 0.3645, 0.0455], ["As", 0.8919, 0.1161, 0.0477], ["As", 0.6369, 0.8775, 0.0426], ["As", 0.8874, 0.6272, 0.037], ["Ga", 0.0012, 0.2592, 0.006], ["Ga", 0.3433, 0.0115, 0.9885], ["Ga", 0.0068, 0.7819, 0.9921], ["Ga", 0.2946, 0.482, 0.9871], ["Ga", 0.4965, 0.2558, 0.9985], ["Ga", 0.7933, 0.9772, 0.0013], ["Ga", 0.4932, 0.7604, 0.0051], ["Ga", 0.7754, 0.4616, 0.0057], ["Ga", 0.4408, 0.537, 0.7865], ["O", 0.5734, 0.9559, 0.7445], ["Ga", 0.603, 0.7157, 0.5137], ["O", 0.9119, 0.6073, 0.5511], ["Ga", 0.7482, 0.183, 0.5902], ["Ga", 0.2899, 0.7394, 0.8441], ["O", 0.2356, 0.0196, 0.9457], ["O", 0.4193, 0.0626, 0.8275], ["Ga", 0.8021, 0.1553, 0.7212], ["O", 0.4179, 0.1577, 0.5083], ["O", 0.0654, 0.5171, 0.4797], ["Ga", 0.116, 0.104, 0.9184], ["O", 0.7333, 0.518, 0.9555], ["O", 0.6029, 0.2666, 0.9448], ["Ga", 0.9269, 0.7257, 0.7639], ["O", 0.4531, 0.1442, 0.671], ["O", 0.7635, 0.2646, 0.7591], ["Ga", 0.3676, 0.0502, 0.6353], ["Ga", 0.6254, 0.2769, 0.793], ["Ga", 0.426, 0.9446, 0.7849], ["O", 0.093, 0.2849, 0.6475], ["O", 0.409, 0.8932, 0.4568], ["O", 0.9891, 0.0218, 0.6154], ["O", 0.7518, 0.8747, 0.6755], ["Ga", 0.9908, 0.1594, 0.6423], ["O", 0.3211, 0.3964, 0.6217], ["O", 0.7557, 0.1739, 0.5336], ["Ga", 0.5903, 0.1505, 0.5091], ["Ga", 0.0427, 0.4984, 0.539], ["Ga", 0.6328, 0.6077, 0.921], ["O", 0.4599, 0.7778, 0.5361], ["O", 0.554, 0.707, 0.9567], ["Ga", 0.8581, 0.4622, 0.9212], ["O", 0.8696, 0.3363, 0.9822], ["O", 0.8363, 0.3087, 0.9019], ["Ga", 0.8511, 0.197, 0.9424], ["O", 0.741, 0.0889, 0.9641], ["Ga", 0.5871, 0.2471, 0.6619], ["O", 0.1351, 0.6583, 0.554], ["O", 0.7765, 0.5601, 0.8834], ["O", 0.2107, 0.2691, 0.4859], ["O", 0.2012, 0.7797, 0.7074], ["O", 0.6578, 0.6475, 0.6891], ["O", 0.0155, 0.1752, 0.955], ["Ga", 0.7261, 0.7295, 0.6453], ["O", 0.7492, 0.0281, 0.6094], ["Ga", 0.8282, 0.3145, 0.5147], ["O", 0.7563, 0.5693, 0.6266], ["O", 0.8698, 0.7777, 0.6149], ["O", 0.7467, 0.7182, 0.4808], ["O", 0.3379, 0.4594, 0.7559], ["O", 0.2612, 0.5395, 0.9378], ["O", 0.994, 0.5324, 0.9314], ["O", 0.7079, 0.8467, 0.5375], ["Ga", 0.4842, 0.8249, 0.9187], ["O", 0.153, 0.6674, 0.863], ["O", 0.1705, 0.6516, 0.7767], ["Ga", 0.0001, 0.7324, 0.5798], ["O", 0.5915, 0.3932, 0.6801], ["O", 0.3341, 0.6633, 0.5906], ["O", 0.2537, 0.2501, 0.8041], ["Ga", 0.9242, 0.4921, 0.7231], ["Ga", 0.4873, 0.3547, 0.9176], ["Ga", 0.0904, 0.5731, 0.8187], ["Ga", 0.8789, 0.3424, 0.7895], ["O", 0.8263, 0.0129, 0.749], ["O", 0.3699, 0.0306, 0.7405], ["O", 0.5456, 0.8828, 0.8194], ["O", 0.2253, 0.4557, 0.5371], ["Ga", 0.3835, 0.0263, 0.5494], ["Ga", 0.3585, 0.3115, 0.5042], ["O", 0.9883, 0.6402, 0.7205], ["O", 0.5641, 0.9799, 0.903], ["O", 0.7426, 0.4131, 0.5475], ["Ga", 0.1384, 0.8714, 0.6631], ["O", 0.56, 0.4814, 0.8928], ["O", 0.9863, 0.3317, 0.5291], ["O", 0.4358, 0.2456, 0.8824], ["O", 0.8937, 0.8879, 0.9656], ["Ga", 0.1075, 0.2834, 0.8327], ["Ga", 0.8182, 0.2039, 0.8566], ["O", 0.9899, 0.8971, 0.6843], ["O", 0.5268, 0.6653, 0.7674], ["O", 0.169, 0.5048, 0.6836], ["O", 0.6195, 0.3095, 0.4871], ["Ga", 0.8756, 0.9254, 0.6404], ["O", 0.0673, 0.1194, 0.4606], ["Ga", 0.0831, 0.203, 0.513], ["Ga", 0.5174, 0.0942, 0.7222], ["Ga", 0.6734, 0.6382, 0.7463], ["Ga", 0.1585, 0.6195, 0.7209], ["O", 0.6916, 0.6313, 0.819], ["O", 0.3529, 0.4352, 0.4636], ["O", 0.8771, 0.2583, 0.6153], ["Ga", 0.2765, 0.7528, 0.5393], ["O", 0.9368, 0.6367, 0.8119], ["O", 0.4567, 0.3791, 0.5447], ["O", 0.0122, 0.8572, 0.7715], ["Ga", 0.9053, 0.9273, 0.9065], ["O", 0.2929, 0.85, 0.7994], ["O", 0.6209, 0.0995, 0.4555], ["O", 0.4081, 0.925, 0.6039], ["Ga", 0.8467, 0.8345, 0.5095], ["O", 0.4087, 0.635, 0.8324], ["Ga", 0.9806, 0.9853, 0.7319], ["Ga", 0.568, 0.0248, 0.8487], ["O", 0.3281, 0.8234, 0.8925], ["O", 0.5563, 0.5663, 0.4804], ["Ga", 0.347, 0.302, 0.7598], ["Ga", 0.4314, 0.2968, 0.5927], ["O", 0.5496, 0.4222, 0.807], ["O", 0.2639, 0.2541, 0.7119], ["O", 0.9537, 0.2254, 0.8219], ["Ga", 0.5546, 0.7223, 0.8271], ["O", 0.622, 0.5984, 0.553], ["Ga", 0.9756, 0.3934, 0.6309], ["Ga", 0.2313, 0.5307, 0.4857], ["O", 0.7658, 0.5057, 0.7388], ["Ga", 0.1725, 0.8441, 0.7612], ["O", 0.408, 0.3708, 0.9693], ["Ga", 0.3294, 0.1824, 0.8495], ["Ga", 0.7187, 0.9014, 0.7297], ["Ga", 0.1964, 0.87, 0.9235], ["O", 0.7708, 0.768, 0.7574], ["O", 0.1355, 0.015, 0.7466], ["O", 0.5525, 0.0318, 0.5489], ["O", 0.4044, 0.8657, 0.9714], ["O", 0.1107, 0.7495, 0.9473], ["O", 0.6652, 0.1371, 0.6934], ["O", 0.6681, 0.1494, 0.8337], ["Ga", 0.4594, 0.7674, 0.5935], ["O", 0.2288, 0.0168, 0.6641], ["O", 0.0947, 0.4359, 0.8456], ["O", 0.0675, 0.9545, 0.8998], ["Ga", 0.8249, 0.6843, 0.85], ["O", 0.3551, 0.1512, 0.5905], ["O", 0.269, 0.6905, 0.4845], ["O", 0.8577, 0.0841, 0.895], ["Ga", 0.5952, 0.1048, 0.9377], ["O", 0.4992, 0.2267, 0.7591], ["O", 0.1197, 0.8323, 0.609], ["O", 0.7585, 0.3585, 0.8283], ["O", 0.9462, 0.1363, 0.6968], ["O", 0.5949, 0.2493, 0.6057], ["Ga", 0.5947, 0.4521, 0.5208], ["O", 0.1749, 0.1839, 0.8739], ["O", 0.8371, 0.8238, 0.8734], ["O", 0.6072, 0.7999, 0.6124], ["Ga", 0.1286, 0.6013, 0.9171], ["Ga", 0.6495, 0.9332, 0.5798], ["O", 0.9797, 0.8596, 0.5413], ["O", 0.5801, 0.7322, 0.8841], ["Ga", 0.0953, 0.9609, 0.5689], ["Ga", 0.7141, 0.4923, 0.6765], ["O", 0.1114, 0.1139, 0.5556], ["O", 0.8455, 0.3508, 0.4591], ["O", 0.9979, 0.4144, 0.764], ["Ga", 0.7694, 0.5589, 0.5719], ["O", 0.2513, 0.9185, 0.5415], ["Ga", 0.2402, 0.092, 0.7151], ["O", 0.0683, 0.4849, 0.5982], ["O", 0.8808, 0.8908, 0.4567], ["Ga", 0.66, 0.4823, 0.8456], ["Ga", 0.239, 0.5259, 0.5895], ["O", 0.475, 0.1023, 0.9736], ["Ga", 0.2262, 0.3616, 0.6692], ["O", 0.8796, 0.4273, 0.6745]]}, "structure_after_r2scan": {"lattice_angstrom": [[11.336, 0.0, 0.0], [0.0, 11.336, 0.0], [0.0, 0.0, 32.751]], "sites_fractional": [["Ga", 0.9808, 0.0044, 0.4295], ["Ga", 0.1935, 0.2093, 0.4319], ["Ga", 0.9659, 0.4573, 0.437], ["Ga", 0.2983, 0.7923, 0.437], ["Ga", 0.5018, 0.0025, 0.4299], ["Ga", 0.7017, 0.2565, 0.4359], ["Ga", 0.4808, 0.5111, 0.4339], ["Ga", 0.7779, 0.7742, 0.428], ["As", 0.1101, 0.3661, 0.3899], ["As", 0.3629, 0.1268, 0.3919], ["As", 0.1277, 0.8773, 0.3948], ["As", 0.3699, 0.6383, 0.3891], ["As", 0.605, 0.3853, 0.3889], ["As", 0.8525, 0.1336, 0.3907], ["As", 0.6279, 0.8755, 0.3879], ["As", 0.8798, 0.6171, 0.3921], ["Ga", 0.9891, 0.2427, 0.346], ["Ga", 0.2468, 0.9975, 0.3471], ["Ga", 0.0056, 0.7483, 0.3487], ["Ga", 0.246, 0.4988, 0.3479], ["Ga", 0.4915, 0.2487, 0.3467], ["Ga", 0.7498, 0.0011, 0.3453], ["Ga", 0.5025, 0.7503, 0.3453], ["Ga", 0.7478, 0.5006, 0.3471], ["As", 0.125, 0.125, 0.3029], ["As", 0.375, 0.375, 0.3029], ["As", 0.125, 0.625, 0.3029], ["As", 0.375, 0.875, 0.3029], ["As", 0.625, 0.125, 0.3029], ["As", 0.875, 0.375, 0.3029], ["As", 0.625, 0.625, 0.3029], ["As", 0.875, 0.875, 0.3029], ["Ga", 0.0, 0.0, 0.2596], ["Ga", 0.25, 0.25, 0.2596], ["Ga", 0.0, 0.5, 0.2596], ["Ga", 0.25, 0.75, 0.2596], ["Ga", 0.5, 0.0, 0.2596], ["Ga", 0.75, 0.25, 0.2596], ["Ga", 0.5, 0.5, 0.2596], ["Ga", 0.75, 0.75, 0.2596], ["As", 0.125, 0.375, 0.2163], ["As", 0.375, 0.125, 0.2163], ["As", 0.125, 0.875, 0.2163], ["As", 0.375, 0.625, 0.2163], ["As", 0.625, 0.375, 0.2163], ["As", 0.875, 0.125, 0.2163], ["As", 0.625, 0.875, 0.2163], ["As", 0.875, 0.625, 0.2163], ["Ga", 0.0, 0.25, 0.1731], ["Ga", 0.25, 0.0, 0.1731], ["Ga", 0.0, 0.75, 0.1731], ["Ga", 0.25, 0.5, 0.1731], ["Ga", 0.5, 0.25, 0.1731], ["Ga", 0.75, 0.0, 0.1731], ["Ga", 0.5, 0.75, 0.1731], ["Ga", 0.75, 0.5, 0.1731], ["As", 0.125, 0.125, 0.1298], ["As", 0.375, 0.375, 0.1298], ["As", 0.125, 0.625, 0.1298], ["As", 0.375, 0.875, 0.1298], ["As", 0.625, 0.125, 0.1298], ["As", 0.875, 0.375, 0.1298], ["As", 0.625, 0.625, 0.1298], ["As", 0.875, 0.875, 0.1298], ["Ga", 0.015, 0.9872, 0.0876], ["Ga", 0.2393, 0.2574, 0.0871], ["Ga", 0.0071, 0.5044, 0.0827], ["Ga", 0.2431, 0.7507, 0.0833], ["Ga", 0.5057, 0.9989, 0.0871], ["Ga", 0.7542, 0.2431, 0.0878], ["Ga", 0.5015, 0.5002, 0.0861], ["Ga", 0.7579, 0.7432, 0.0851], ["As", 0.146, 0.3866, 0.0357], ["As", 0.3678, 0.1261, 0.0491], ["As", 0.1426, 0.8906, 0.0382], ["As", 0.3773, 0.622, 0.0401], ["As", 0.6287, 0.3683, 0.045], ["As", 0.8925, 0.1197, 0.0492], ["As", 0.6399, 0.8795, 0.0426], ["As", 0.8884, 0.6316, 0.0365], ["Ga", 0.9971, 0.2613, 0.0061], ["Ga", 0.3523, 0.0271, 0.9844], ["Ga", 0.0058, 0.7891, 0.9913], ["Ga", 0.3072, 0.4867, 0.9847], ["Ga", 0.4813, 0.2604, 0.0062], ["Ga", 0.796, 0.9838, 0.0027], ["Ga", 0.4955, 0.7678, 0.0043], ["Ga", 0.7746, 0.4706, 0.005], ["Ga", 0.438, 0.5412, 0.7862], ["O", 0.5731, 0.9569, 0.7406], ["Ga", 0.6038, 0.7168, 0.5117], ["O", 0.9145, 0.6067, 0.5499], ["Ga", 0.7485, 0.1854, 0.588], ["Ga", 0.2871, 0.7439, 0.8451], ["O", 0.2358, 0.0314, 0.9445], ["O", 0.4077, 0.0703, 0.8306], ["Ga", 0.8018, 0.1617, 0.7206], ["O", 0.4128, 0.1667, 0.5087], ["O", 0.0654, 0.5184, 0.4787], ["Ga", 0.1091, 0.116, 0.9201], ["O", 0.7341, 0.5228, 0.9538], ["O", 0.6442, 0.2589, 0.9229], ["Ga", 0.9183, 0.7263, 0.7613], ["O", 0.4519, 0.1433, 0.6708], ["O", 0.7605, 0.2701, 0.7587], ["Ga", 0.3687, 0.0497, 0.6344], ["Ga", 0.6215, 0.2822, 0.7928], ["Ga", 0.4052, 0.9551, 0.7886], ["O", 0.0928, 0.2851, 0.6461], ["O", 0.406, 0.8965, 0.4559], ["O", 0.9898, 0.0248, 0.6129], ["O", 0.7533, 0.877, 0.6724], ["Ga", 0.9895, 0.1606, 0.6408], ["O", 0.3199, 0.3966, 0.6203], ["O", 0.7543, 0.176, 0.5316], ["Ga", 0.5851, 0.1558, 0.5075], ["Ga", 0.0427, 0.497, 0.5372], ["Ga", 0.6332, 0.6154, 0.9199], ["O", 0.4597, 0.7775, 0.5341], ["O", 0.5528, 0.7133, 0.9554], ["Ga", 0.8627, 0.4749, 0.9192], ["O", 0.8639, 0.3408, 0.984], ["O", 0.8659, 0.3215, 0.9004], ["Ga", 0.8324, 0.2158, 0.9429], ["O", 0.7354, 0.0982, 0.969], ["Ga", 0.5847, 0.2466, 0.6606], ["O", 0.1381, 0.6575, 0.5529], ["O", 0.7785, 0.5705, 0.882], ["O", 0.2073, 0.2728, 0.4841], ["O", 0.1953, 0.7788, 0.706], ["O", 0.6429, 0.6537, 0.6841], ["O", 0.0036, 0.1774, 0.956], ["Ga", 0.7238, 0.734, 0.6422], ["O", 0.7495, 0.0302, 0.6067], ["Ga", 0.8263, 0.3164, 0.5128], ["O", 0.7559, 0.5741, 0.6246], ["O", 0.8707, 0.7794, 0.6122], ["O", 0.749, 0.7172, 0.4798], ["O", 0.3341, 0.462, 0.7566], ["O", 0.2627, 0.5432, 0.9365], ["O", 0.992, 0.5521, 0.9334], ["O", 0.7069, 0.8522, 0.5347], ["Ga", 0.4847, 0.8321, 0.9177], ["O", 0.1508, 0.6703, 0.8626], ["O", 0.1626, 0.6552, 0.7747], ["Ga", 0.0019, 0.733, 0.5775], ["O", 0.5839, 0.3967, 0.6748], ["O", 0.3363, 0.6633, 0.5891], ["O", 0.2461, 0.2557, 0.8045], ["Ga", 0.9138, 0.4914, 0.7204], ["Ga", 0.5083, 0.3527, 0.9167], ["Ga", 0.0841, 0.5809, 0.8181], ["Ga", 0.8768, 0.3425, 0.7902], ["O", 0.8252, 0.0168, 0.7466], ["O", 0.3668, 0.0375, 0.7424], ["O", 0.5336, 0.8927, 0.8179], ["O", 0.2309, 0.4554, 0.5348], ["Ga", 0.3798, 0.0322, 0.5477], ["Ga", 0.3506, 0.3215, 0.5051], ["O", 0.981, 0.639, 0.7185], ["O", 0.5609, 0.9847, 0.9022], ["O", 0.743, 0.4145, 0.5466], ["Ga", 0.138, 0.8723, 0.6614], ["O", 0.5625, 0.4891, 0.8919], ["O", 0.985, 0.3319, 0.5275], ["O", 0.4289, 0.2631, 0.8815], ["O", 0.8917, 0.8947, 0.9653], ["Ga", 0.0996, 0.2882, 0.8336], ["Ga", 0.8101, 0.2157, 0.8588], ["O", 0.9893, 0.9016, 0.6814], ["O", 0.5216, 0.6691, 0.7657], ["O", 0.1664, 0.5042, 0.6823], ["O", 0.6192, 0.3132, 0.4862], ["Ga", 0.8761, 0.9273, 0.637], ["O", 0.0673, 0.1195, 0.4589], ["Ga", 0.081, 0.2034, 0.5106], ["Ga", 0.5158, 0.0966, 0.7227], ["Ga", 0.6621, 0.6465, 0.7405], ["Ga", 0.1504, 0.6194, 0.7189], ["O", 0.6889, 0.6417, 0.818], ["O", 0.3528, 0.4388, 0.4626], ["O", 0.8778, 0.2591, 0.613], ["Ga", 0.279, 0.7542, 0.5373], ["O", 0.9321, 0.6459, 0.8108], ["O", 0.4582, 0.3833, 0.5447], ["O", 0.0042, 0.8577, 0.7682], ["Ga", 0.8986, 0.9406, 0.9069], ["O", 0.2787, 0.8543, 0.8006], ["O", 0.6169, 0.1038, 0.4543], ["O", 0.4076, 0.9258, 0.6026], ["Ga", 0.8464, 0.8366, 0.5077], ["O", 0.406, 0.6434, 0.831], ["Ga", 0.9786, 0.9874, 0.7294], ["Ga", 0.5616, 0.0339, 0.8482], ["O", 0.3253, 0.831, 0.8924], ["O", 0.5564, 0.5689, 0.4793], ["Ga", 0.3408, 0.3043, 0.7599], ["Ga", 0.4322, 0.2982, 0.5917], ["O", 0.5502, 0.4301, 0.806], ["O", 0.2613, 0.2559, 0.7113], ["O", 0.9482, 0.2264, 0.8224], ["Ga", 0.5515, 0.7315, 0.8249], ["O", 0.624, 0.6017, 0.5516], ["Ga", 0.9758, 0.3935, 0.6289], ["Ga", 0.2303, 0.5341, 0.4833], ["O", 0.7542, 0.513, 0.7328], ["Ga", 0.1643, 0.84, 0.7602], ["O", 0.4296, 0.3779, 0.9687], ["Ga", 0.3217, 0.1948, 0.8514], ["Ga", 0.7173, 0.9078, 0.726], ["Ga", 0.1929, 0.8833, 0.9224], ["O", 0.7642, 0.7706, 0.7529], ["O", 0.1334, 0.014, 0.7449], ["O", 0.5487, 0.0346, 0.5465], ["O", 0.4152, 0.8813, 0.9704], ["O", 0.115, 0.7605, 0.9471], ["O", 0.6645, 0.1436, 0.6932], ["O", 0.662, 0.1556, 0.832], ["Ga", 0.4594, 0.7694, 0.5915], ["O", 0.2313, 0.0152, 0.6638], ["O", 0.0809, 0.4418, 0.8433], ["O", 0.0615, 0.9675, 0.9003], ["Ga", 0.8213, 0.6969, 0.849], ["O", 0.3549, 0.153, 0.5904], ["O", 0.2667, 0.6935, 0.483], ["O", 0.8376, 0.0933, 0.8968], ["Ga", 0.6026, 0.108, 0.9362], ["O", 0.4953, 0.2316, 0.7589], ["O", 0.119, 0.8336, 0.6073], ["O", 0.7559, 0.3642, 0.8289], ["O", 0.9446, 0.1404, 0.6953], ["O", 0.5941, 0.2464, 0.6043], ["Ga", 0.5942, 0.4549, 0.5199], ["O", 0.1687, 0.1967, 0.8758], ["O", 0.8363, 0.8355, 0.8727], ["O", 0.6075, 0.8042, 0.6092], ["Ga", 0.1302, 0.6115, 0.9181], ["Ga", 0.6476, 0.9377, 0.5769], ["O", 0.981, 0.8597, 0.5392], ["O", 0.5774, 0.7397, 0.8822], ["Ga", 0.0955, 0.962, 0.5666], ["Ga", 0.7057, 0.4971, 0.6729], ["O", 0.114, 0.1143, 0.5529], ["O", 0.8446, 0.3531, 0.4575], ["O", 0.9873, 0.4174, 0.7619], ["Ga", 0.7708, 0.5609, 0.57], ["O", 0.2515, 0.9197, 0.5402], ["Ga", 0.2385, 0.0932, 0.7142], ["O", 0.0713, 0.4816, 0.5958], ["O", 0.8807, 0.8918, 0.4549], ["Ga", 0.6603, 0.4921, 0.8446], ["Ga", 0.241, 0.5268, 0.5873], ["O", 0.4755, 0.1321, 0.9689], ["Ga", 0.2251, 0.362, 0.6677], ["O", 0.8759, 0.4276, 0.6713]]}, "definitions": "The barrier for holes is the channel's valence edge less the insulator's, and that for electrons is the insulator's conduction edge less the channel's. By our own rule, the glass's valence edge passes over one filled level for every 20 anions, which in oxides usually puts it 0.2 to 0.7 eV under the highest, and with nitrogen can put it further. Its conduction edge passes over up to as many empty levels that are spread over fewer than ten atoms.", "run_times": ["r²SCAN and HSE06 on the channel's crystal in our DFT code (8 atoms): 46 s on 16 vCPUs (Intel Xeon).", "melt, quench and vibrations of the glass with PET-MAD, 6 runs (125 atoms): 2,142 to 2,286 s each on 4 vCPUs (AMD EPYC).", "r²SCAN relaxation of the glass in our DFT code, 6 runs (125 atoms): 135 to 645 s each on 16 vCPUs (AMD EPYC, Intel Xeon).", "levels of the glass in our DFT code, once with HSE06 and twice with dielectric-dependent PBE0, 6 runs (125 atoms): 434 to 827 s each on 16 vCPUs (AMD EPYC).", "melt and quench of the insulator on the channel with PET-MAD, 10 runs (255 atoms): 990 to 4,998 s each on 16 vCPUs (AMD EPYC).", "r²SCAN relaxation of the stack in our DFT code, 10 runs (255 atoms): 244 to 381 s each on 16 vCPUs (AMD EPYC, Intel Xeon)."]}